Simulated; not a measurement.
{"step": "SiH3OH* → SiH2OH* + H*", "face": "Ru(10-15)", "about": "Part of a network of reactions for the thermal atomic layer deposition of Ru on itself. The slab was cut from the crystal at rev-vdW-DF2's lattice (a = 2.711, c = 4.276 Å), and is 7.2 Å thick, with its lowest 50% of atoms held. It has narrow (0001) terraces, between steps of both close-packed sorts. In rev-vdW-DF2's tests of this slab with Cl, CO and an adatom, a finer k-mesh than the energies' moved an energy of adsorption by up to 0.01 eV (0.6%), a wider cell (where the site was the same) by 0.01 eV (0.6%), and more held layers by 0.13 eV (7.0%), where the percentages are of those energies' mean size.", "method": "Plane-wave PAW DFT in our DFT code. rev-vdW-DF2 made the structures and vibrations, from starts that learned potentials proposed, and r²SCAN+rVV10, optB88-vdW and RPBE are single points on those structures. optB88-vdW is close kin to rev-vdW-DF2, so their agreement shows little, and RPBE has no dispersion, so it binds large fragments too weakly. A star marks what is adsorbed. Each fragment is alone in its cell on a clean face, where a film that grows is crowded and rough. Energies are electronic, with no zero-point energy unless they say so. The slab is Ru80, with its lowest 40 atoms held, in a cell of 1.35 nm² by 25 Å, with a dipole correction. Its k-mesh is 2×2 shifted for structures and 3×3 for energies, which are extrapolated from a Gaussian smearing of 0.2 eV. Each energy had a search for lower electronic states. rev-vdW-DF2's also tested for a magnet, and the other methods have spin only where it found one. Wavenumbers are with the slab held still, so by the reduced mass the stretch of a bond to one of its atoms is too low, by up to about half where that atom is much the lighter. Reactants and products are each at their lowest found, and apart, from runs that aren't among those timed here. For a metal complex that any cycle doses, a whole silane, H2, O2, O3 and N2O, that is only among the forms in which it lands from the gas. Free molecules and solids were relaxed in rev-vdW-DF2 too, in cells and meshes of their own, and each method has one cutoff for them and the slab. Atoms count as bonded within 1.22 times the sum of their covalent radii plus 0.1 Å, and hollows of different stacking aren't told apart.", "search": "The learned potential PET-MAD began 18 scans and 40 guesses with the bonds half made, and refined the lowest, which it also tried at 24 other places. Another learned potential climbed from 32 copies of the lowest tops. DFT tried 2 of the lowest paths, and a lower one may exist. Moves between sites and conformers are taken to be faster than the step. One calculator jumped between all these structures, which is the likely cause of any warning on its trajectory's energy.", "known_errors": ["Against 15 barriers of small molecules on Ru, Rh, Ir and NiAl, derived from measurements (three are those of functionals that match molecular beams, one of them RPBE), the mean absolute error was 0.41 eV (46% of the mean size) in rev-vdW-DF2, 0.50 (55%) in r²SCAN+rVV10, 0.35 (39%) in optB88-vdW and 0.16 (18%) in RPBE. On average rev-vdW-DF2 put the 7 from the gas 0.56 eV (77%) too low, the 5 splittings on the surface 0.29 eV (31%) too low and the 3 recombinations 0.28 eV (22%) too high. In rev-vdW-DF2, 29 differences between them of over 0.2 eV (0.87 on average) were 58% off, and 86% had the right sign. So rev-vdW-DF2 missed our pass mark (0.2 eV and 25%, with differences under 50% off and 85% right in sign). RPBE met it. Trends between faces are barely tested. No measured case had a halogen, a precursor or a large ligand, or was on Mo or a silicide.", "A random 162 steps were searched again on PET-MAD alone, about three times as hard and from another seed. In rev-vdW-DF2 its top was over 0.1 eV lower (about 14% of a typical barrier) in 24, and that much higher in 11. Only 10 of the lower ones were converged saddles that lead to the products, and those were at most 0.5 eV lower.", "As a test of the program alone, VASP made r²SCAN+rVV10 single points on the same structures for 1099 steps of smaller fragments without spin. Its barriers differed from our DFT code's by a mean 0.004 eV (0.6% of their mean size), and by at most 0.03."], "outcome": "On the lowest proposed path DFT found no saddle, and its start relaxed straight to the products. The top is no stationary point: DFT relaxed it with its reacting coordinates held where PET-MAD's path was highest, and with springs on any other bond within the adsorbate that was about to part.", "top_above_the_free_molecule_eV": {"r²SCAN+rVV10": -3.38, "optB88-vdW": -2.65, "RPBE": -2.14, "signs": "agree"}, "rates": {"about": "By transition-state theory, at kT/h over the highest in free energy of the top and the two sides, with no tunnelling, diffusion or count of equivalent paths. Where two fragments meet, a constant is per site, and is to be multiplied by both coverages. The adsorbate's atoms vibrate harmonically on a rigid slab, with imaginary modes and those under 50 cm⁻¹ raised to that, which understates the entropy of what is loosely bound.", "°C": [200, 300, 400], "backward": {"rev-vdW-DF2_zero_point_change_to_the_top_eV": -0.02, "rev-vdW-DF2_prefactor_over_the_top_at_300_°C_per_s": "1.8e+13", "log10_rate_constant_per_s": {"rev-vdW-DF2": [10.1, 10.7, 11.1], "r²SCAN+rVV10": [10.1, 10.7, 11.1], "optB88-vdW": [10.1, 10.7, 11.1], "RPBE": [10.1, 10.7, 11.1], "range": [0.0, 0.0, 0.0], "range_without_RPBE": [0.0, 0.0, 0.0]}}}, "in_rev-vdW-DF2": {"apart": {"H*": "H to 2 Ru", "SiH2OH*": "Si to 3 Ru; H to 1 Ru (×2)"}, "along_the_path": {"top": {"eV_against_the_top_on_the_structures_mesh": 0.0, "parting_Si3–H4_Å": 1.77, "bonded": "Si to 3 Ru; H to 1 Ru (×3)"}, "after": {"eV_against_the_top_on_the_structures_mesh": -0.3, "parting_Si3–H4_Å": 2.96, "bonded": "Si to 3 Ru; H to 2 Ru; H to 1 Ru (×2)"}}, "at_the_top": {"bonds_to_the_slab_Å": {"Si3–Ru(s)": [2.34, 2.37, 2.4], "H4–Ru(s)": [1.71], "H5–Ru(s)": [1.65], "H6–Ru(s)": [1.71]}, "own_bonds_Å": {"O1–H2": 0.97, "O1–Si3": 1.64, "Si3–H4": 1.77, "Si3–H6": 1.77}, "bader_charge_e": 0.11, "bader_charges_e": {"O1": -1.37, "H2": 0.58, "Si3": 1.84, "H4": -0.4, "H5": -0.15, "H6": -0.38}, "work_function_eV": {"clean": 4.87, "with_it": 4.72}, "d_band_centre_of_the_bonded_atoms_when_clean_eV": -1.42, "largest_move_of_a_slab_atom_Å": 0.11, "wavenumbers_cm-1": "291i 81 105 137 191 247 270 287 350 384 783 869 876 904 1663 1669 1832 3720", "structure_Å": "O1 0.00 0.00 2.97; H2 0.62 -0.68 3.28; Si3 -0.60 -0.15 1.45; H4 -1.19 -1.81 1.67; H5 1.46 -0.11 0.52; H6 -1.57 1.31 1.67; Ru(s) 0.34 -0.09 -0.69; Ru(s) -2.05 1.09 0.05; Ru(s) -1.74 -1.73 0.05"}}, "notes": ["SiH3OH* has no energy, as it relaxed to SiHOH* + 2 H*."], "doubts": ["Some of these results are doubtful; see the notes after them."], "notes_on_the_results": {"doubts": ["SiH2OH* is 0.35 eV higher in rev-vdW-DF2 in the lowest pose found with no bond past the usual limit.", "On PET-MAD the molecule broke as it landed in 37 of 40 tries, so it probably also has a faster way to split than this one."]}, "run_times": ["a search for a fragment's poses with the learned potential PET-MAD (86 atoms): 335 s on 16 vCPUs (AMD EPYC).", "a search for a step's saddles with the learned potential PET-MAD (86 atoms): 777 s on 16 vCPUs (AMD EPYC).", "rev-vdW-DF2 search for a saddle and its ends in our DFT code, with the learned potential PET-MAD choosing the steps (86 atoms): 1,480 s on 16 vCPUs (AMD EPYC).", "rev-vdW-DF2 relaxation of a slab in our DFT code (80 atoms): 45 s on 16 vCPUs (AMD EPYC).", "rev-vdW-DF2 single point on a slab in our DFT code, with a search for lower electronic states, 3 runs (80 to 86 atoms): 31 to 637 s each on 16 vCPUs (AMD EPYC).", "r²SCAN+rVV10 single point on a slab in our DFT code, with a search for lower electronic states, 2 runs (80 to 86 atoms): 170 to 516 s each on 16 vCPUs (AMD EPYC, Intel Xeon).", "optB88-vdW single point on a slab in our DFT code, with a search for lower electronic states, 2 runs (80 to 86 atoms): 45 to 282 s each on 16 vCPUs (AMD EPYC, Intel Xeon).", "RPBE single point on a slab in our DFT code, with a search for lower electronic states, 2 runs (80 to 86 atoms): 39 to 135 s each on 16 vCPUs (AMD EPYC).", "searches for saddles and their ends with a learned potential, and not DFT (86 atoms): 47 s on one shared H100.", "rev-vdW-DF2 force constants of an adsorbate by finite differences in our DFT code (86 atoms): 660 s on 16 vCPUs (AMD EPYC)."]}